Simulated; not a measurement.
{"formula": "Hf3C2N", "space_group": "P-3m1", "property": "phonon-limited electrical resistivity", "method": {"name": "Harmonic phonons and their coupling to the electrons by linear response in PBEsol, with spin–orbit coupling, and then the Boltzmann equation, whose result our own script scales to the converged plasma energy", "program": "dft", "known_error": "In our tests on 16 heavy metals it gave 0.6 to 1.3 times the measured resistivities, and typically 0.85 times."}, "notes": ["The mesh of phonons stands for a supercell 14 Å wide. The electrons' smearing of 0.4 eV, with which the phonons were calculated, can hide a weak charge-density wave. For the sums over the Fermi surface, the phonons and their coupling were interpolated onto a much denser mesh.", "The resistivity that is given without an axis is the inverse of the conductivity's mean over directions, the mean free path is a mean too, and the plasma energy a root mean square.", "The wire is a square one along the best of three directions at right angles, whose walls scatter every electron diffusely. Wires in other directions may differ: in our two tests on cubic metals, they gave up to 7% more in NiAl, and about twice as much in ReO₃.", "In our tests on 19 superconductors, which were without spin–orbit coupling, λ in PBEsol missed the value inferred from experiment by a factor of 1.4 on average.", "It's in PBEsol since we don't run r²SCAN's linear response with spin–orbit coupling."], "caution": "Some of these results are doubtful; see the notes after them.", "structure": {"cell": {"a": 3.258, "c": 7.98}, "sites": [["Hf", "1a", 0, 0, 0], ["Hf", "2d", "1/3", "2/3", 0.3286], ["C", "2d", "1/3", "2/3", 0.8281], ["N", "1b", 0, 0, 0.5]], "relaxed_in": "r²SCAN", "starting_structure": "a calculated one, made by putting other elements into a structure from the Materials Project or the Crystallography Open Database and relaxing it with the learned potential PET-OMat"}, "values": {"resistivity_300K_microohm_cm": 10, "resistivity_by_axis_300K_microohm_cm": {"a": 8.8, "c": 14}, "resistivity_rise_300K_percent_per_K": 0.48, "resistivity_77K_microohm_cm": 0.89, "resistivity_of_8nm_wire_along_best_of_three_axes_300K_microohm_cm": 26, "current_weighted_mean_free_path_300K_nm": 16, "drude_lifetime_300K_fs": 17, "electronic_thermal_conductivity_by_wiedemann_franz_300K_W_per_m_K": 73, "plasma_energy_eV": 5.4, "plasma_energy_by_axis_eV": {"a": 5.9, "c": 4.4}, "root_mean_square_fermi_speed_1e6_m_per_s": 0.93, "states_of_both_spins_at_fermi_level_per_eV_per_atom": 0.16, "electron_phonon_coupling_lambda": 0.28, "transport_electron_phonon_coupling": 0.33, "phonon_energy_below_which_half_of_the_transport_coupling_lies_meV": 50, "phonon_energy_below_which_half_of_the_resistivity_at_77K_lies_meV": 18}, "ground_state": {"method": "r²SCAN", "program": "dft", "energy_above_hull_meV_per_atom": 7, "magnetic_order": "none"}, "notes_on_the_results": {"notes": ["The values aren't for the structure given, but for the one to which it relaxes again in PBEsol without spin–orbit coupling, where its volume is 1.9% smaller.", "In μΩ cm, the resistivity is 1207 times the transport coupling, λ_tr, over the square of the plasma energy in eV, times 0.76 for how fully 300 K excites the phonons, and times 0.96 for the rest: the current favours the states that scatter least, and the bands change within kT of the Fermi level. The rise with temperature and the value at 77 K are by Ziman's formula, which at 77 K lay 10 to 80% above the full Boltzmann equation in our tests.", "The mean free path isn't scaled to the converged plasma energy, and its convergence with the mesh for the Fermi surface wasn't checked. With an eighth of the points on the mesh for the Fermi surface, the resistivity comes out within 1%, and the wire's differs by under 1%. The full mesh's density of states is within 3% of the converged one. The phonons' own mesh wasn't refined. At q = (0, 0, 0.5) and q = (0.5, 0, 0.5) in the reciprocal axes of the cell that is given, where a distortion would double the primitive cell, the phonons are merely interpolated, so an instability there could be missed.", "The remaining notes are on the crystal's structure and ground state.", "The crystal lies 7 meV per atom above another structure of this formula, one from Alexandria in space group Immm."]}, "run_times": {"this_property": ["PBEsol single point, 2 runs (6 atoms): 3 s (144 k-points) and 5 s (1,125 k-points) on 4 vCPUs (AMD EPYC).", "PBEsol relaxation (6 atoms, 576 k-points, 5 steps): 7 s on 4 vCPUs (AMD EPYC).", "PBEsol+SOC DFPT electron–phonon coupling with its ground state, Boltzmann resistivity and Eliashberg equations (6 atoms, 288 k-points, 36-point q-mesh, 7,776-point fine k- and q-mesh): 6.6 h on 60 vCPUs (Intel Xeon).", "Together these used 395 vCPU-hours."]}}